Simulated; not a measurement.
{"formula": "NaAgMoBr6", "space_group": "P-31c", "property": "magnetic ground state among collinear orders", "method": {"name": "r²SCAN+U+rVV10 (U = 2.7 eV on Mo)", "program": "dft", "known_error": "On oxides and halides with a U in our tests, it told rightly whether a magnet has a net moment or is an antiferromagnet in 158 of 184, missed measured ordered moments by 0.3 μB on average, and gave an order to 10 of 11 that really have none. Its competing phases and elements may have used any of our builds. Put on one zero, their energies agreed within 0.13 meV per atom in nine of ten, but about one magnetic run in fifty ended in another state."}, "notes": ["The moments are spins alone, and a site's is that within a sphere whose radius is about 0.4 of its atom's shortest bond. That holds only a third to three quarters of a 4d or 5d ion's spin."], "caution": "Some of these results are doubtful; see the notes after them.", "structure": {"cell": {"a": 6.925, "c": 12.021}, "sites": [["Na", "2c", "1/3", "2/3", 0.25], ["Ag", "2b", 0, 0, 0], ["Mo", "2d", "2/3", "1/3", 0.25], ["Br", "12i", 0.033, 0.3641, 0.6257]], "relaxed_in": "r²SCAN+U+rVV10 (U = 2.7 eV on Mo)", "starting_structure": "a calculated one from the Alexandria database"}, "values": {"magnetic_order": "ferromagnetic", "kind_of_order_is_decided_in_this_method": true, "net_moment_μB_per_formula_unit": 2.0, "magnetisation_T": 0.093, "site_moments_μB": {"Mo": 1.69}, "list_of_orders": [{"order": "parallel spins", "energy_meV_per_magnetic_atom": 0}, {"order": "spins opposed in 2/3 of the Mo–Mo pairs at 6.93 Å and 1/3 at 7.22 Å", "energy_meV_per_magnetic_atom": 4.7}, {"order": "spins opposed in none of the Mo–Mo pairs at 6.93 Å and half at 7.22 Å", "energy_meV_per_magnetic_atom": 5.8}, {"order": "spins opposed in 2/3 of the Mo–Mo pairs at 6.93 Å and half at 7.22 Å", "energy_meV_per_magnetic_atom": 6.3}]}, "ground_state": {"method": "r²SCAN+U+rVV10", "program": "dft", "energy_above_hull_meV_per_atom": 79}, "notes_on_the_results": {"notes": ["By their coarse meshes of k-points, the list's energies can be several meV off.", "This is the lowest state found from seven collinear starts. The list's distances and energies, per Mo, are from rougher runs with fewer k-points, on the structure relaxed from parallel spins. With the full k-points, and relaxed only where that promised a gain, the best other state lies 4.7 meV per Mo higher. The list leaves out further states, from +8.1 up.", "The electrons with a U may settle in several states, and this is the lowest that a search found in this cell. A run that starts from free atoms' orbitals, with high parallel spins, ends instead in a metal. That lies 3 meV per atom above the lowest state that a search of the orbitals finds, with both on a starting guess that a learned potential had relaxed and DFT hadn't.", "The gap in r²SCAN+U+rVV10 may be too narrow, but a U on Mo or W can also open a gap in a crystal that is really a metal."]}}